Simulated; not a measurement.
{"formula": "Sr3MoO6", "space_group": "P2_1/c", "property": "dielectric response", "method": {"name": "r²SCAN perturbation theory, at 0 K", "program": "dft", "known_error": "In our tests against measurements, in r²SCAN, electronic permittivities under 5, in transition metals' compounds, were typically 10% off (4 crystals), and static ones from 20 to 40 were 16% off (20, mostly measured at room temperature)."}, "notes": ["The indices and the reflectance, at normal incidence, hold well below the gap and above the vibrations, and the polarisability is by Clausius and Mossotti's relation. A single permittivity is a mean over directions, and the single index and the reflectance follow from the mean electronic permittivity. The principal indices are listed lowest first, and the birefringence is their spread.", "Tensors have x along a and y in the plane of a and b, and a Born tensor is that of the atom at its site's listed position, with a row for each direction of the field. An element's sites are numbered in the structure's order.", "The listed frequencies are harmonic, at Γ and transverse, with each degenerate set given once. Stability away from Γ wasn't calculated.", "The remaining notes are on the crystal's structure and ground state.", "The gap in r²SCAN is typically 20 to 30% too narrow, by our tests."], "values": {"static_permittivity": 24.1, "electronic_permittivity": 4.2, "ionic_permittivity": 19.9, "refractive_index": 2.05, "principal_refractive_indices": [2.029, 2.06, 2.062], "birefringence": 0.033, "reflectance_below_the_gap": 0.119, "electronic_polarisability_Å3_per_formula_unit": 18.1, "static_permittivity_tensor": [[22.3, 0, 2.7], [0, 21.8, 0], [2.7, 0, 28.3]], "electronic_permittivity_tensor": [[4.21, 0, -0.06], [0, 4.24, 0], [-0.06, 0, 4.16]], "born_charges_e": [{"site": "Sr1", "mean": 3.04, "tensor": [[2.94, -0.31, 0.38], [0.19, 3.16, 0.08], [-0.33, 0.2, 3.0]]}, {"site": "Sr2", "mean": 2.5, "tensor": [[2.57, -0.12, -0.16], [-0.2, 2.52, 0.11], [0.05, 0.27, 2.41]]}, {"site": "Mo", "mean": 7.32, "tensor": [[7.4, -0.28, -0.18], [-0.22, 7.29, -0.11], [-0.1, -0.02, 7.28]]}, {"site": "O1", "mean": -2.56, "tensor": [[-1.98, -0.01, -0.71], [-0.06, -1.69, 0.4], [-0.67, 0.38, -4.02]]}, {"site": "O2", "mean": -2.55, "tensor": [[-3.38, 1.18, 0.36], [1.12, -2.54, -0.23], [0.41, -0.19, -1.73]]}, {"site": "O3", "mean": -2.57, "tensor": [[-2.38, -1.13, 0.41], [-1.15, -3.51, 0.63], [0.42, 0.67, -1.81]]}], "infrared_active_frequencies_cm-1": [75, 83, 86, 100, 105, 119, 121, 146, 149, 159, 167, 176, 176, 205, 206, 226, 247, 253, 267, 285, 311, 326, 336, 344, 384, 391, 423, 498, 502, 516, 537, 543, 583], "permittivity_that_each_adds": [0.08, 3.12, 0.36, 0.93, 0.07, 1.08, 0.06, 1.06, 2.19, 0.1, 2.12, 0.03, 1.37, 0.63, 0.22, 0.03, 0.1, 0.03, 0.03, 0.03, 0.03, 1.46, 1.37, 1.32, 0.11, 0.08, 0.0, 0.27, 0.63, 0.62, 0.07, 0.37, 0.0], "other_optical_frequencies_cm-1": [93, 104, 112, 127, 133, 151, 167, 186, 204, 205, 244, 261, 397, 409, 430, 437, 439, 458, 517, 542, 545, 629, 765, 767], "highest_polar_longitudinal_frequency_cm-1": 707}, "structure": {"cell": {"a": 5.809, "b": 6.07, "c": 10.154, "beta": 124.84}, "sites": [["Sr", "2a", 0, 0, 0], ["Sr", "4e", 0.2598, 0.0532, 0.7453], ["Mo", "2d", 0.5, 0, 0.5], ["O", "4e", 0.1805, 0.0465, 0.2828], ["O", "4e", 0.2752, 0.6727, 0.0449], ["O", "4e", 0.3989, 0.2369, 0.0646]], "relaxed_in": "r²SCAN", "starting_structure": "a calculated one from the Alexandria database"}, "ground_state": {"method": "r²SCAN", "program": "dft", "energy_above_hull_meV_per_atom": 13, "magnetic_order": "none"}, "notes_on_the_results": {"notes": ["Of the 19.9 that the ions add to the mean permittivity, 3.12 comes from the vibration at 83 cm⁻¹ (kinetic energy 72% Sr and 26% O), 2.19 from that at 149 cm⁻¹ (45% O, 45% Sr and 11% Mo) and 2.12 from that at 167 cm⁻¹ (68% Sr and 30% O). The polar vibrations' mean frequency, weighted by what each adds and taken over inverse squares, is 139 cm⁻¹.", "The lowest optical vibration's kinetic energy is 51% Sr, 25% O and 24% Mo, and the highest one's 100% O.", "The structure's symmetry forbids piezoelectricity.", "The remaining notes are on the crystal's structure and ground state.", "The crystal lies 13 meV per atom above another structure of this formula, one built by analogy with a form of Sr₃WO₆, in space group P1."]}, "run_times": {"this_property": ["r²SCAN DFPT Γ-point phonons, permittivity and Born charges with their ground state (20 atoms, 60 k-points, 60-point k-mesh for the density and further k-points of its own for the field's response): 72 s on 16 vCPUs (AMD EPYC)."]}}